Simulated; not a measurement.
{"formula": "RbMnBr3", "space_group": "P6_3/mmc", "property": "lattice thermal conductivity", "of": {"temperature_K": 300}, "method": {"name": "harmonic phonons by finite displacements in r²SCAN+U+rVV10", "program": "Our DFT code for the forces and phonopy 4.13 for the interpolation, with our own scripts for the force constants and sums", "known_error": "In our tests of r²SCAN, 11 of 136 crystals with a measured structure had an imaginary mode, and in 7 crystals whose lowest mode was at 20i to 73i cm⁻¹, VASP's lay within 9 cm⁻¹ of it."}, "notes": ["Its magnetic state has less symmetry than its space group, as has any distortion that comes with it, which can split modes, and where it makes two kinds of one named point, the softer is listed.", "The remaining notes are on the crystal's structure and ground state.", "In our tests on five chlorides and bromides, the gap in r²SCAN with a U was up to 1.5 eV too narrow.", "r²SCAN+U+rVV10 can choose the wrong magnetic order, or give one to a crystal that really has none."], "values": {"conductivity_W_per_m_K": null}, "structure": {"cell": {"a": 7.427, "c": 6.399}, "sites": [["Rb", "2c", "1/3", "2/3", 0.25], ["Mn", "2a", 0, 0, 0], ["Br", "6h", 0.8331, 0.6662, 0.25]], "relaxed_in": "r²SCAN+U+rVV10 (U = 1.7 eV on Mn)", "starting_structure": "a calculated one from the Materials Project"}, "ground_state": {"method": "r²SCAN+U+rVV10", "program": "our DFT code", "energy_above_hull_meV_per_atom": 0, "magnetic_order": "antiferromagnetic"}, "notes_on_the_results": {"notes": ["No conductivity was calculated, since the Boltzmann equation needs every phonon to be real.", "There are imaginary modes at 2 of the 6 wavevectors that were calculated. The lowest calculated mode is 13i cm⁻¹ at M. It has 81% of its kinetic energy on Br and 17% on Mn, and moves the atoms mostly along c. So the crystal would probably distort at 0 K, unless zero-point motion prevents it. Heat can make such a structure stable, which harmonic phonons can't show."]}, "run_times": {"this_property": ["Our DFT code, r²SCAN+U+rVV10 single point, 48 runs (spin-polarised): from 12 s (20 atoms, 24 k-points) to 33 s (40 atoms, 12 k-points) on 16 vCPUs (AMD EPYC), summing to 18 min.", "Our DFT code, PBEsol+U single point (20 atoms, 18 k-points, spin-polarised): 12 s on 4 vCPUs (AMD EPYC).", "Our DFT code, PBEsol+U single point (20 atoms, 64 k-points, spin-polarised): 15 s on 16 vCPUs (AMD EPYC).", "Our DFT code, PBEsol+U relaxation (20 atoms, 18 k-points, spin-polarised, 5 steps): 11 s on 16 vCPUs (AMD EPYC).", "Our DFT code, PBEsol+U single point with band energies, 2 runs (20 atoms, 64 k-points, spin-polarised): 15 s (bands at 11 k-points) and 25 s (bands at 48 k-points) on 16 vCPUs (AMD EPYC).", "Our DFT code, PBEsol+U DFPT permittivity and Born charges with their ground state (20 atoms, 18 k-points, further k-points of its own for the field's response, spin-polarised): 46 s on 16 vCPUs (AMD EPYC).", "phonopy, phonon spectrum and thermal properties from given force constants (10 atoms): 2 s on 4 vCPUs (Intel Xeon).", "phonopy, phonon density of states from given force constants (10 atoms): 3 s on 4 vCPUs (Intel Xeon).", "Together these used 5.4 vCPU-hours."]}}